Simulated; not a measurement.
{"formula": "Na2CrBr4", "space_group": "C2/m", "property": "band gap", "method": {"name": "HSE06, without phonons or spin–orbit coupling", "program": "dft", "known_error": "In our tests on 44 magnetic insulators of 3d metals, HSE06 missed the measured gap, mostly an edge of absorption, by 0.7 eV on average, and was usually too wide."}, "notes": ["Whether the gap is direct is judged in the zone of the magnetic cell, which is twice as large as the crystal's primitive cell and folds its bands.", "Excitations within a partly filled d shell can absorb light far below this gap.", "The remaining notes are on the crystal's structure and ground state.", "r²SCAN+U+rVV10 can choose the wrong magnetic order, or give one to a crystal that really has none."], "values": {"band_gap_eV": 3.1, "gap_type": "indirect", "least_direct_gap_eV": 3.18, "sizes_of_the_largest_moments_within_atomic_spheres_μB": {"Cr": 3.59}}, "structure": {"cell": {"a": 8.295, "b": 11.419, "c": 4.084, "beta": 90.61}, "sites": [["Na", "4e", 0.25, 0.25, 0], ["Cr", "2c", 0, 0, 0.5], ["Br", "4h", 0, 0.2268, 0.5], ["Br", "4i", 0.2304, 0, 0.9241]], "relaxed_in": "r²SCAN+U+rVV10 (U = 1 eV on Cr)", "starting_structure": "a calculated one, made by putting other elements into a structure from the Materials Project or the Crystallography Open Database and relaxing it with the learned potential PET-OMat"}, "ground_state": {"method": "r²SCAN+U+rVV10", "program": "dft", "energy_above_hull_meV_per_atom": 16, "band_gap_eV": 1.56, "magnetic_order": "antiferromagnetic"}, "run_times": {"this_property": ["HSE06 single point with band energies (14 atoms, 3×3×3 k-mesh, bands at 6 k-points, spin-polarised): 60 s on 16 vCPUs (Intel Xeon)."]}}